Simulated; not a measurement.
{"formula": "In2S3", "space_group": "C2/m", "property": "refractive index and optical absorption", "method": {"name": "r²SCAN+rVV10 by independent particles, moved to HSE06's gap, without excitons, local fields, phonons or spin–orbit coupling", "program": "dft", "known_error": "In our tests on 54 crystals with direct gaps over 1.2 eV, it missed the refractive index measured below the gap by 3% on average, while Abbe numbers were about a quarter too high, and absorption near the edge was often only half the measured."}, "notes": ["Local fields would lower the index and the absorption most for light polarised perpendicular to its layers. In our tests on four layered semiconductors, that index less the one within the layers was 0.2 to 0.6 too high, so a large birefringence may be half the real one, and a small one many times too small or of the wrong sign.", "The onsets share the error of HSE06's gap. In our tests on 150 semiconductors to which it gave 1 to 4 eV, HSE06 missed the measured gap by 0.3 eV on average, and was up to about 1 eV too narrow in ionic ones."], "caution": "Some of these results are doubtful; see the notes after them.", "structure": {"cell": {"a": 13.054, "b": 3.811, "c": 10.194, "beta": 92.98}, "sites": [["In", "4i", 0.0752, 0, 0.3154], ["In", "4i", 0.342, 0, 0.1084], ["S", "4i", 0.1145, 0, 0.7364], ["S", "4i", 0.1465, 0, 0.077], ["S", "4i", 0.3562, 0, 0.5709]], "relaxed_in": "r²SCAN+rVV10", "starting_structure": "a calculated one from the Alexandria database"}, "values": {"refractive_index_at_long_wavelengths": 2.5, "electronic_permittivity": 6.23, "refractive_index_at_589_nm": 2.73, "refractive_index_at_589_nm_by_polarisation": {"at 13° from a": 2.52, "along b": 2.76, "at 16° from c": 2.89}, "birefringence_at_long_wavelengths": 0.223, "birefringence_at_589_nm": 0.364, "abbe_number": null, "onset_of_direct_absorption_at_1_per_μm_eV": 1.83, "onset_above_band_gap_eV": 0.23, "onset_of_direct_absorption_at_10_per_μm_eV": 3.01, "direct_absorption_at_589_nm_per_μm": 1.6, "efficiency_of_an_ideal_solar_cell_0.5_μm_thick_by_direct_absorption_percent": 21.3}, "measured": ["Measured on In2S3 (I41/amd): electronic permittivity 6.5.", "Measured on In2S3 (β, I41/amd): electronic permittivity 6.5 (300 K, n-type).", "Measured on In2S3 (γ, P-3m1): refractive index 2.84 (300 K, Sb-doped).", "Measured on In2S3 (γ, P-3m1): refractive index 3.06 (300 K, As-doped)."], "ground_state": {"method": "r²SCAN+rVV10", "program": "dft", "energy_above_hull_meV_per_atom": 131, "magnetic_order": "none"}, "notes_on_the_results": {"notes": ["Every transition is moved up by 0.57 eV, which makes the least direct gap 1.71 eV, as in HSE06. The band gap in HSE06 is 1.59 eV, and without phonons nothing is absorbed between the two.", "The transition across r²SCAN+rVV10's least direct gap, at Γ, is allowed: its Kane energy 2|p|²/m is 1.38 eV, as a mean over polarisations.", "Some polarisation reaches 1 per μm at 1.72 eV, and at 2.56 eV all of them do, a spread of 0.84 eV. The first polarisation lies at 32° from a and the last along b, 90° apart.", "Up to 9 eV, the mean ε₂, smoothed by 0.1 eV, has peaks of 6.6 at 4.8 eV, 8.9 at 6.1 eV and 9.1 at 6.7 eV.", "Light of 589 nm lies above the direct gap, so the index there is the real part of a complex one, which we haven't tested and which can change fast with the wavelength. The mean index rises by 0.1756 from 656 to 486 nm, for an Abbe number of 9.8, which doesn't count, since the crystal absorbs at or near those wavelengths.", "Sunlight (AM1.5G) offers 25.7 mA/cm² above the band gap of 1.59 eV, of which a film 500 nm thick on a mirror, with no reflection at its front, absorbs 18.0 by direct transitions. With only the radiative loss of a perfect absorber with that gap, a film's efficiency would be 21.3%.", "The remaining notes are on the crystal's structure and ground state.", "The crystal lies 131 meV per atom above another structure of this formula, a measured one (COD 4000813) in space group I4_1/amd.", "At its size, the gap in r²SCAN+rVV10 is typically 20 to 40% too narrow, by our tests, and can be under half the real one."]}, "run_times": {"this_property": ["HSE06 single point with band energies (10 atoms, 81 k-points, bands at 4 k-points): 27 s on 16 vCPUs (Intel Xeon).", "r²SCAN+rVV10 single point with independent-particle optics (10 atoms, 80 k-points, 40-point k-mesh for the optics, 91 bands, k·p interpolation between the k-points): 57 s on 4 vCPUs (Intel Xeon).", "r²SCAN+rVV10 single point with independent-particle optics (10 atoms, 80 k-points, 1 k-point for the optics, 16 empty bands): 32 s on 4 vCPUs (Intel Xeon).", "Together these used 13 vCPU-minutes."]}}